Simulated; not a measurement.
{"formula": "Ba3Ag2Ge4", "space_group": "C2/m", "property": "orbital make-up of the electronic states", "method": {"name": "r²SCAN, with Löwdin's projections of the states", "program": "our DFT code", "known_error": "In our tests on 61 crystals, our DFT code and VASP agreed within 0.05 eV on a centre and 1 point on a share nine times in ten, but another choice of orbitals often changes a share by 10 to 60% of itself, and typically moves a centre by 0.1 eV, or by 0.3 for an early metal's d and 0.7 for a metal's p."}, "notes": ["Our DFT code projects the states on free atoms' orbitals, made orthogonal by Löwdin's method, and our own script averages over energy, so counts and shares are approximate.", "A shell's centre is the mean energy of the middle 80% of its filled states, over all its element's atoms, and its marks are the means around their 10% and 90% points. Its count includes its share of the bonds, so a formally empty shell has one too.", "Energies are from the Fermi level, and states are counted down to −12 eV, or −17 for Ba 5p, Ge 4s and Ge 4p. A shell may have gaps between its marks, so its centre is a mean and needn't be a level. Weight in a distant band can pull a mark far out, and the centre too.", "Densities of states are of both spins, and are converged to about 5%, except beside narrow peaks and in dips. Those at the Fermi level are averaged over about 0.1 eV, so beside a steep edge they take in its tail.", "The rest of the states lies in shells that aren't named, such as most elements' outer s, or in no orbital, as between the atoms. Most metals' empty p shells aren't projected on, so their neighbours' counts and shares take in part of that weight.", "The empty d shell of Ba is projected on for the shares, and not for the counts.", "The d shell of Ba is wide enough to take in part of the neighbours' states, so its weight at the Fermi level can be too high.", "These states are calculated without spin–orbit coupling, which would split Ba 5p."], "caution": "The crystal's structure or ground state is in some doubt; see the notes after the results.", "values": {"filled_shells": {"Ba 5p": {"electrons_per_atom": 6.0, "centre_eV": -13.7, "lower_mark_eV": -13.9, "upper_mark_eV": -13.3}, "Ag 4d": {"electrons_per_atom": 9.8, "centre_eV": -4.99, "lower_mark_eV": -5.5, "upper_mark_eV": -4.4}, "Ge 4s": {"electrons_per_atom": 1.6, "centre_eV": -8.22, "lower_mark_eV": -9.9, "upper_mark_eV": -3.8}, "Ge 4p": {"electrons_per_atom": 3.4, "centre_eV": -2.1, "lower_mark_eV": -6.5, "upper_mark_eV": -0.4}}, "states_at_the_fermi_level_per_eV_per_atom": 0.55, "mean_states_per_eV_per_atom_in_ranges_from_the_fermi_level": {"−1.5 to 0 eV": 0.57, "−0.3 to 0 eV": 0.53, "0 to 0.3 eV": 0.53, "0 to 1.5 eV": 0.4}, "shares_at_the_fermi_level_percent": {"Ge 4p": 50, "Ba 5d": 37, "Ag 4d": 3, "Ge 4s": 2, "the rest": 7}, "states_at_the_fermi_level_per_eV_per_atom_of_its_element": {"Ba 5d": 0.61, "Ag 4d": 0.078, "Ge 4s": 0.023, "Ge 4p": 0.62}}, "structure": {"cell": {"a": 12.589, "b": 4.453, "c": 9.232, "beta": 96.32}, "sites": [["Ba", "2a", 0, 0, 0], ["Ba", "4i", 0.3326, 0, 0.3317], ["Ag", "4i", 0.3913, 0, 0.7196], ["Ge", "4i", 0.0517, 0, 0.3947], ["Ge", "4i", 0.2801, 0, 0.9433]], "relaxed_in": "r²SCAN", "starting_structure": "a calculated one from the Alexandria database"}, "ground_state": {"method": "r²SCAN", "program": "our DFT code", "energy_above_hull_meV_per_atom": 35, "magnetic_order": "ferromagnetic", "kind_of_order_is_decided_in_this_method": false}, "notes_on_the_results": {"notes": ["Within 1.5 eV of the Fermi level the density of states, per eV and atom and averaged over about 0.1 eV, is highest (0.85) at −1.25 eV. It stays above half of that from −2.43 to −0.98 eV, which reaches beyond those 1.5 eV. Within 1.5 eV of the Fermi level it is lowest (0.16) at +0.50 eV.", "The remaining notes are on the crystal's structure and ground state.", "The magnetic order is undecided, since a rougher run with opposed spins, which are slight within the atomic spheres, ended near or below parallel spins and wasn't followed up. DFT often gives a metal weak moments that the real one lacks, so this one's may not be real."]}, "run_times": {"this_property": ["Our DFT code, r²SCAN single point with density of states, 2 runs (9 atoms, 324 k-points, 1,792-point k-mesh for the density of states, spin-polarised): 2.1 to 2.6 min each on 16 vCPUs (AMD EPYC).", "Of these, the runs added for the analysis of the shells (methods run: r²SCAN) used 41 vCPU-minutes.", "Of these, the runs added for the analysis of the Fermi level (methods run: r²SCAN) used 34 vCPU-minutes.", "A calculation may also rest on runs that weren't added for it."]}}